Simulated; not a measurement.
{"formula": "Ti2Rh3Zn", "space_group": "P4/mmm", "property": "electric field gradients and quadrupole couplings", "method": {"name": "r²SCAN", "program": "dft", "known_error": "In our tests on 74 crystals, 83 quadrupole couplings of various elements lay typically 10% from the measured ones, and within 25% four times in five, though small ones can be far off."}, "notes": ["The gradients are for atoms at rest. Vzz is the tensor's principal value of largest size. A coupling is the size of eQVzz/h, for the isotope's tabulated quadrupole moment Q (Stone, IAEA, INDC(NDS)-0833, 2021). A site's number counts its element's sites in the structure's order."], "caution": "Some of these results are doubtful; see the notes after them.", "structure": {"cell": {"a": 3.11, "c": 8.852}, "sites": [["Ti", "2g", 0, 0, 0.1762], ["Rh", "1c", 0.5, 0.5, 0], ["Rh", "2h", 0.5, 0.5, 0.3308], ["Zn", "1b", 0, 0, 0.5]], "relaxed_in": "r²SCAN", "starting_structure": "a calculated one from the Alexandria database"}, "values": {"sites": {"Ti": {"Vzz_1e21_V_per_m2": 1.42, "asymmetry": 0.0, "isotope": "49Ti", "quadrupole_coupling_size_MHz": 8.46, "highest_NQR_line_MHz": 1.81}, "Rh1": {"Vzz_1e21_V_per_m2": -3.71, "asymmetry": 0.0}, "Rh2": {"Vzz_1e21_V_per_m2": -5.15, "asymmetry": 0.0}, "Zn": {"Vzz_1e21_V_per_m2": -0.97, "asymmetry": 0.0, "Vzz_axis": "along c (towards a neighbouring Ti)", "isotope": "67Zn", "quadrupole_coupling_size_MHz": 2.87, "highest_NQR_line_MHz": 0.861}}}, "ground_state": {"method": "r²SCAN", "program": "dft", "energy_above_hull_meV_per_atom": 35, "magnetic_order": "none"}, "notes_on_the_results": {"notes": ["At Ti, Rh1 and Rh2, a coarser mesh of k-points may change the gradient by up to a quarter, or by 0.04 × 10²¹ V/m² where it is small."]}, "run_times": {"this_property": ["r²SCAN single point with electric field gradients (6 atoms, 4,732 k-points): 12 s on 16 vCPUs (AMD EPYC).", "r²SCAN single point with electric field gradients (6 atoms, 2,000 k-points): 23 s on 4 vCPUs (AMD EPYC).", "Together these used 4.7 vCPU-minutes."]}}